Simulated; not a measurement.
{"formula": "Sc6In2O", "space_group": "Fm-3m", "property": "dilute substitutional solute", "of": {"solute": "Co"}, "method": {"name": "r²SCAN supercell, relaxed in a fixed cell and corrected for its strain", "program": "dft", "known_error": "In pure non-magnetic metals, plain r²SCAN missed 22 measured heats of solution by 0.13 eV on average and up to 0.5, 32 changes of volume by 0.6 Å³ and up to 3.8, with transition metals' the worst, and 18 bindings with a vacancy by 0.07 eV and up to 0.2, and all three heats at saturation were 0.3 to 0.7 eV too high; no compound was checked; no magnet was checked in this functional."}, "notes": ["One atom of Co took the place of one of In or O or Sc in a ferromagnetic supercell of 54 atoms that repeats every 11.0 Å, and the atoms were relaxed in the fixed cell. Each of three unlike sites was calculated.", "The remaining notes are on the crystal's structure and ground state.", "r²SCAN can give a metal moments that are too large, or that the real one lacks, and can choose the wrong order."], "structure": {"cell": {"a": 8.981}, "sites": [["Sc", "24e", 0.2504, 0, 0], ["In", "8c", 0.25, 0.25, 0.25], ["O", "4a", 0, 0, 0]], "relaxed_in": "r²SCAN", "starting_structure": "a calculated one from the Alexandria database"}, "values": {"replaces": "In", "heat_of_solution_from_its_element_eV": 0.29, "chemical_potential_of_the_replaced_atom_for_that_heat_from_its_element_eV": -1.53, "heat_of_solution_at_saturation_eV": 0.88, "change_of_volume_Å3_per_solute_atom": -9.6, "solute_moment_μB": -1.9}, "ground_state": {"method": "r²SCAN", "program": "dft", "energy_above_hull_meV_per_atom": 24, "magnetic_order": "ferromagnetic"}, "notes_on_the_results": {"notes": ["Its heat of solution on In is 0.29 eV, counted from ferromagnetic fcc Co (space group Fm-3m, lower in r²SCAN than its usual form). By these energies the host lies above a mixture of other phases, and so can't grow in equilibrium. The conditions that those would set stand in for its growth, and of them the one that favours the solute most is taken, with a chemical potential, counted from the element at 0 K, of −1.53 eV for In, in equilibrium with elemental Sc and solid Sc₃In from the Materials Project. The heat would be 0.50 eV on O and 0.96 eV on Sc, in the growth that favours each. So those differences needn't be site preferences. The Co prefers the site of In to that of O by 0.21 eV where the host is grown poorest in In, and the site of O to that of In by 0.08 eV where it is poorest in O or Sc. At saturation the heat on In is 0.88 eV, with chemical potentials, counted from the elements at 0 K, of −0.59 eV for Co and −1.53 eV for In, in equilibrium with elemental Sc, solid Sc₃In from the Materials Project and solid ScCo from the Materials Project. The higher the heat at saturation, the less dissolves. The host lies 24 meV per atom above its competing phases of other formulas, and is taken as level with them for the chemical potentials, which is a convention: setting them by the host and some of those phases could move a heat by many times that much. r²SCAN puts the magnetic metal Co too low in energy beside many of its compounds, so a heat that is counted from it may be some tenths of an eV too high, above all where the solute loses its moment.", "With the Co on In, relaxing moves the nearest atoms: 12 Sc by 0.09 Å inwards on average. The Co stays on the site, and as nearest neighbours has 12 Sc at 3.06 to 3.10 Å. By the cell's stress and the host's bulk modulus, each atom of Co would shrink the crystal by 9.6 Å³, or 48% of a mean atom's volume. For the fixed cell's strain, 0.01 eV has been taken off its energy there. The Co has a moment of 1.91 μB, against the host's. It changes the crystal's net moment by −3.95 μB.", "On O the Co would change the volume by +21.6 Å³, has next to no moment, and has 6 Sc at 2.32 Å. On Sc it would change the volume by −6.0 Å³, ends 0.79 Å off the site, has a moment of 1.65 μB against the host's, and has 4 Sc at 2.62 Å.", "No site between the atoms was calculated. Each cell was relaxed again after the Co had been pushed 0.3 Å off its place, so that no symmetry could hold it. That gained no more than 0.02 eV. A lower form may still have been missed. Zero-point motion and the entropy of vibrations are left out."]}, "run_times": {"this_property": ["Choice of a supercell: 2 s on 16 vCPUs (AMD EPYC).", "r²SCAN single point, 3 runs (9 atoms, 810 k-points, spin-polarised): 1.8 to 1.9 min each on 4 vCPUs (Intel Xeon), summing to 5.6 min.", "r²SCAN single point, 9 runs (54 atoms, spin-polarised): from 40 s (20 k-points) to 10 min (135 k-points) on 16 vCPUs, summing to 30 min.", "r²SCAN relaxation in a fixed cell, 9 runs (54 atoms, 20 k-points, spin-polarised): from 66 s (4 steps) to 7.0 min (5 steps) on 16 vCPUs, summing to 31 min.", "Together these used 17 vCPU-hours.", "Its runs, timed or not, include those on the perfect crystal, but not any shared ones behind its elements' energies and its competing phases."]}}